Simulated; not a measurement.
{"formula": "Zr4N3", "space_group": "I4/mmm", "property": "plasma frequency and Fermi velocity", "method": {"name": "r²SCAN", "program": "The DFT code and BoltzTraP2 26.3.1", "known_error": "In our tests on 28 metals, its plasma frequencies missed the measured ones by 13% in the median and were mostly too high, most of all in the magnets Fe and FeSn, at 1.7 and 2.6 times the measured."}, "notes": ["BoltzTraP2 interpolated the bands from 183 irreducible k-points. The sums over the Fermi surface are at 300 K, without spin–orbit coupling. The plasma frequency is Drude's, unscreened. All electrons are taken to have one mean free path λ, which isn't calculated. Correlations that make electrons heavier are left out."], "caution": "The crystal's structure or ground state is in some doubt; see the notes after the results.", "values": {"plasma_frequency_eV": 4.24, "rms_fermi_velocity_1e5_m_per_s": 4.43, "resistivity_times_mean_free_path_1e-16_ohm_m2": 14.1, "lowest_plasma_frequency_eV": 4.16, "highest_plasma_frequency_eV": 4.4, "resistivity_times_mean_free_path_along_best_axis_1e-16_ohm_m2": 13.7, "resistivity_times_mean_free_path_along_worst_axis_1e-16_ohm_m2": 15.0}, "structure": {"cell": {"a": 4.579, "c": 9.251}, "sites": [["Zr", "4c", 0, 0.5, 0], ["Zr", "4e", 0, 0, 0.2371], ["N", "2a", 0, 0, 0], ["N", "4d", 0, 0.5, 0.25]], "relaxed_in": "r²SCAN", "starting_structure": "a calculated one from the Alexandria database"}, "ground_state": {"method": "r²SCAN", "program": "dft", "energy_above_hull_meV_per_atom": 30, "magnetic_order": "none"}, "notes_on_the_results": {"notes": ["The plasma frequency is 4.16 eV in the ab plane and 4.40 along c, with a root mean square of 4.24. On their own k-mesh, these sums have 0.49 states per eV and atom at the Fermi level.", "The resistivity times λ is 13.7 × 10⁻¹⁶ Ω m² in the ab plane and 15.0 along c, with a harmonic mean of 14.1.", "The remaining notes are on the crystal's structure and ground state.", "Another structure of this formula, one from OQMD in space group C2/m, lies 28 meV per atom below the crystal."]}, "run_times": {"this_property": ["r²SCAN single point with band energies, 2 runs (7 atoms, 432 k-points): 10 s (bands at 84 k-points) and 16 s (bands at 183 k-points) on 4 vCPUs (AMD EPYC).", "r²SCAN single point with band energies (7 atoms, 432 k-points, bands at 320 k-points): 10 s on 16 vCPUs (AMD EPYC).", "BoltzTraP2, band interpolation and Boltzmann transport, 2 runs (7 atoms, 4 bands): 9 s (84 irreducible k-points) and 10 s (183 irreducible k-points) on 4 vCPUs (AMD EPYC).", "Together these used 5.7 vCPU-minutes."]}}